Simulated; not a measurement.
{"formula": "DyMoO4Cl", "space_group": "C2/m", "property": "surface energy and band edges", "of": {"face": "(1 0 0)", "termination": "O, with Cl at 0.50 Å and Mo at 1.75 Å beneath it as cut"}, "method": {"name": "r²SCAN on a slab, with HSE06 for the band edges that are marked so", "program": "our DFT code", "known_error": "In our tests on ten faces, ionisation energies were on average 0.4 eV off in HSE06 and 0.8 in r²SCAN, and up to 1.1 and 1.7 too low (MgO), and seven faces' affinities 0.3 and 0.4 eV off on average, and up to 0.9 and 1.2; the surface energy is untested."}, "notes": ["The band edges are the crystal's own, and leave out the face's states in the gap.", "The cut isn't flat, but goes round some atoms.", "The cut breaks 4.1 Dy–Cl (2.75 Å) and 4.1 Dy–O (2.30 Å) bonds per nm², for the two new faces together.", "The band edges leave out the 4f levels of Dy, which may really lie in the gap and set the ionisation energy or the affinity.", "The slab is bare and stoichiometric. A learned potential (PET-OMat) chose its cut and starting positions, from which r²SCAN relaxed it, with its middle held. A reconstruction may have been missed.", "The remaining notes are on the crystal's structure and ground state.", "Dy is calculated as trivalent, with its 4f electrons held in the core, so their moment and levels are left out. Its PAW file is pslibrary's, regenerated with an added f projector that was set by agreement with VASP.", "The gap in r²SCAN is usually too narrow, but the 4f levels that are left out, above all Pr's and Tb's, can really lie inside a wide gap, and make the real one narrower still."], "structure": {"cell": {"a": 10.223, "b": 7.224, "c": 6.82, "beta": 107.25}, "sites": [["Dy", "4i", 0.2229, 0, 0.1105], ["Mo", "4i", 0.3625, 0, 0.7315], ["O", "4i", 0.2953, 0, 0.4654], ["O", "4i", 0.4584, 0, 0.2007], ["O", "8j", 0.1997, 0.3106, 0.1529], ["Cl", "4i", 0.0092, 0, 0.7636]], "relaxed_in": "r²SCAN", "starting_structure": "a calculated one from the Materials Project", "slab": {"atoms": 70, "thickness_A": 24.4, "surface_cell": {"a": 6.82, "b": 7.22, "gamma": 90.0}}}, "values": {"surface_energy_J_per_m2": 0.52, "ionisation_energy_eV": 9.08, "electron_affinity_eV": 6.13, "ionisation_energy_hse06_eV": 9.68, "electron_affinity_hse06_eV": 5.88, "gap_at_face_eV": 2.29, "filled_surface_states_above_valence_top_eV": 0.67, "tensile_surface_stress_averaged_over_directions_N_per_m": 1.2, "outer_atoms_move_out_from_slab_middle_A": {"O": -0.08}}, "ground_state": {"method": "r²SCAN", "program": "our DFT code", "energy_above_hull_meV_per_atom": 0, "magnetic_order_without_4f_moments": "none"}, "run_times": {"this_property": ["The learned potential PET-OMat, first guess at the structure, which DFT may not use (14 atoms): 9 s on 4 vCPUs (AMD EPYC).", "The learned potential PET-OMat, screening and relaxations of candidate slabs, 3 runs (at most 128 atoms): from 2.1 min (1 face) to 9.2 min (13 faces) on 16 vCPUs (AMD EPYC), summing to 14 min.", "Our DFT code, r²SCAN relaxation in a fixed cell, 8 runs (9 k-points, cell with vacuum): from 14 s (28 atoms, 6 steps) to 38 s (42 atoms, 9 steps) on 16 vCPUs, summing to 3.3 min.", "Our DFT code, r²SCAN single point, 8 runs: from 11 s (14 atoms, 4×4×4 k-mesh) to 35 s (42 atoms, 4 k-points, cell with vacuum) on 4 vCPUs (AMD EPYC), summing to 2.7 min.", "Our DFT code, r²SCAN single point, 7 runs (cell with vacuum): from 9 s (28 atoms, 12 k-points) to 21 s (70 atoms, 9 k-points) on 16 vCPUs (AMD EPYC), summing to 1.8 min.", "Our DFT code, r²SCAN single point with band energies, 4 runs (cell with vacuum): from 24 s (42 atoms, 16 k-points, bands at 13 k-points) to 46 s (70 atoms, 9 k-points, bands at 16 k-points) on 16 vCPUs, summing to 2.2 min.", "Our DFT code, r²SCAN single point with band energies, 2 runs (14 atoms, bands at 1 k-point): 8 s (48 k-points) and 10 s (30 k-points) on 4 vCPUs.", "Our DFT code, HSE06 single point with band energies (14 atoms, 48 k-points, bands at 5 k-points): 65 s on 16 vCPUs (AMD EPYC).", "Our DFT code, HSE06 single point, 4 runs (4 k-points, cell with vacuum): from 3.5 min (28 atoms) to 10 min (42 atoms) on 16 vCPUs, summing to 23 min.", "Together these used 12 vCPU-hours.", "These runs were for 4 cuts of its faces together."]}}